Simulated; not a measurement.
{"material": "amorphous SiO₂/largely crystalline HfO₂ with an oxide layer of 50% Al and 50% Ce, at 10.9×10¹⁴ cations/cm²", "family": "thinner and thicker dipole layers between amorphous silica and largely crystalline hafnia", "design": {"dopant": "Al", "codopant": "Ce", "share": 50, "cations": 12}, "added_cations_1e14_per_cm2": {"Al": 5.44, "Ce": 5.44}, "method": "Learned potentials made this structure. NEP89 quenched the two films, and PET-MAD relaxed them, and then, with every mass set to 25 u, melted the middle of the stack at 5000 K, held it at 3200 K for 4.5 ps, cooled it to 1400 K in 9 ps and then to 100 K, and relaxed it. r²SCAN at 500 eV (PAW, Γ point, dipole correction) then relaxed it for up to 12 steps, towards 0.12 eV/Å. Atoms tagged 0 stayed where the potentials put them, and those tagged 2 moved as one body. The undoped stacks' and crystalline oxides' values were calculated beforehand in the DFT code, with the same PAW files. A threshold shift is the vacuum step of a blank, which is the same stack with a layer of HfO₂, less this stack's. The blank's layer has as many cations as this one. What HSE06 adds to the blank is taken from a blank with eight. No cell was tested for whether bonds still join the silica to the hafnia.", "check_against_measurements": "At this dose the method failed its check. With La, Al and Y, mean shifts from the blank were 0.37 V off, where predicting no shift gives 0.29, though the three came out in the measured order. From the stack with no layer, which wasn't the check's zero, they were 0.20 V off. The measured values were interpolated or scaled from other doses, and the other elements and quantities are unchecked at this one. Measured with Al alone, in other stacks: +40 mV for each 10¹⁴/cm² (Suarez-Segovia et al., IEEE Electron Device Letters), and +0.12 V for 0.56 nm of its oxide (Zheng et al., IEEE Transactions on Electron Devices, 2022). No measured shift was compared for Ce.", "limits": "There is no silicon channel, gate metal or fixed charge, and the layer was put at the interface by hand. The potentials have no explicit long-range electrostatics. PET-MAD's energies favour large dipoles more than r²SCAN's do, so it probably exaggerates differences between layers. The slab's free faces can set its gap. The melt's height is fixed by an assumed volume for each oxide, which the added thickness mostly repeats.", "note": "This is one small glass. Its step scatters from glass to glass by 0.6 to 1.2 V, depending on the layer, so only the mean of many is a prediction. A state's shares are as the DFT code divides it among the atoms, and another division would give other shares.", "zero_of_the_shifts": "The blank only adds HfO₂ to HfO₂, which should shift nothing, yet its vacuum step lies 0.41 ± 0.05 V from that of the stack with no layer, for an unknown cause. So the zero of these shifts is unsure by about that much, and those from the blank were mostly more negative than the measured ones.", "threshold_shift_of_all_cells_V": {"mean": -0.475, "standard_error": 0.065, "cells": 122, "mean_from_the_stack_with_no_layer": -0.058}, "left_out_of_the_mean_because": "the gap was under 0.2 eV", "r2SCAN": {"vacuum_step_hafnia_less_silica_eV": -0.117, "slab_gap_eV": 0.047, "highest_filled_state_shares": {"Si": 0.0, "O": 0.94, "Hf": 0.05, "Al": 0.0, "Ce": 0.01}, "lowest_empty_state_shares": {"Si": 0.0, "O": 0.03, "Hf": 0.0, "Al": 0.0, "Ce": 0.97}, "threshold_shift_V": -1.706, "largest_force_left_eV_per_angstrom": 0.302, "dopants": {"Al": {"effective_coordination_number": 4.15, "oxygen_bond_angstrom": 1.771, "share_of_its_oxygens_on_Si": 0.46, "share_of_its_oxygens_on_Hf": 0.5}, "Ce": {"effective_coordination_number": 4.53, "oxygen_bond_angstrom": 2.22, "share_of_its_oxygens_on_Si": 0.37, "share_of_its_oxygens_on_Hf": 0.59}}, "Si_O_Si_bridges": 37, "oxygens_on_one_Si": 22, "O_O_bonds": 0}, "structure_from_the_learned_potentials": {"cell_angstrom": [10.5, 10.5, 30.0], "elements": "Si Si Si O O O O O Si O O O O O O O O O Si O Si O O O Si O O O O O Si O Si O O Si Si O Si Si Si O O O Si O O O Si O O Si O Si Si O O O O O O O O Si O O O Si Si O Si Si Hf O O Hf Hf O Hf O O O O O O Hf O Hf O Hf Hf O O Hf Hf O O O O Hf O O Hf O O O O Hf Hf Hf O Hf O O O O O Hf O O O O O Hf O Hf Hf O Hf O O O Hf O Hf O O O O O Hf O O O Al O O O Ce O O O Al O O O Ce Al O Al O Al O O Ce O O O Ce O O O O Ce Ce Al O", "tags": "101000110010010110110100101010110101100011110110011011010001100101011000122122212221121222221212122211121121112211112121112121221111222221211121111111111111111111111111111111111", "positions_angstrom": [[6.394, 8.469, 11.102], [5.356, 6.507, 5.823], [5.441, 1.712, 9.218], [4.18, 5.397, 5.662], [1.628, 4.806, 5.59], [1.114, 8.47, 7.757], [4.785, 2.737, 10.297], [2.878, 3.624, 12.148], [8.049, 5.33, 6.035], [6.78, 2.412, 8.488], [0.72, 5.558, 15.939], [6.089, 2.103, 5.971], [2.906, 4.525, 7.886], [6.348, 10.432, 14.769], [0.042, 10.028, 5.958], [8.391, 3.539, 11.811], [6.844, 7.038, 11.63], [6.75, 5.894, 5.23], [2.935, 5.563, 9.145], [7.774, 9.313, 10.791], [1.043, 8.726, 6.165], [5.437, 8.156, 9.726], [2.514, 9.02, 5.606], [9.442, 9.755, 8.291], [0.102, 1.684, 9.532], [4.476, 9.098, 7.509], [2.455, 10.044, 12.243], [7.927, 3.803, 6.543], [2.372, 6.085, 13.092], [8.487, 1.21, 6.74], [9.54, 4.229, 10.879], [1.36, 1.138, 10.471], [0.017, 8.71, 8.915], [10.472, 5.001, 11.975], [3.513, 2.834, 5.949], [3.493, 6.341, 14.249], [8.102, 3.75, 13.425], [0.571, 7.324, 5.504], [4.574, 1.642, 6.322], [4.758, 7.742, 8.343], [4.383, 3.944, 11.271], [9.198, 1.026, 10.05], [5.273, 0.32, 10.003], [5.213, 9.126, 12.043], [0.358, 5.767, 5.943], [10.494, 3.216, 10.001], [1.082, 9.131, 10.07], [5.62, 6.753, 7.406], [9.351, 6.058, 8.469], [1.669, 5.615, 10.1], [8.875, 5.065, 9.653], [4.083, 9.208, 5.928], [4.094, 5.164, 10.231], [2.599, 2.61, 13.629], [9.804, 0.37, 7.162], [9.651, 7.415, 9.263], [4.896, 7.964, 5.204], [0.142, 5.61, 7.564], [4.504, 1.344, 7.927], [5.46, 4.415, 12.317], [3.674, 5.036, 15.222], [0.369, 1.413, 7.867], [4.37, 0.25, 5.504], [7.454, 5.954, 17.451], [9.456, 5.36, 5.208], [3.26, 6.1, 17.643], [3.315, 7.041, 8.509], [1.11, 0.427, 11.976], [8.661, 0.102, 11.301], [8.207, 6.273, 7.355], [3.06, 4.377, 6.263], [7.349, 2.369, 6.952], [4.143, 7.872, 17.748], [9.877, 5.3, 24.74], [6.38, 8.106, 24.795], [8.089, 10.118, 20.729], [1.131, 9.258, 24.364], [9.879, 0.049, 24.741], [8.128, 4.007, 24.369], [5.417, 9.287, 18.817], [1.129, 7.788, 22.974], [1.127, 5.263, 22.782], [2.878, 5.3, 24.736], [10.093, 3.964, 20.687], [1.752, 3.192, 14.914], [2.879, 1.424, 23.266], [9.11, 0.729, 14.682], [8.131, 9.256, 24.369], [6.376, 2.857, 24.796], [6.378, 1.42, 23.271], [1.128, 4.008, 24.364], [8.126, 2.536, 22.982], [6.421, 1.16, 21.097], [2.88, 6.674, 23.266], [8.322, 5.073, 20.662], [4.637, 0.013, 22.783], [6.298, 9.039, 21.123], [2.88, 8.11, 24.791], [4.634, 5.264, 22.784], [4.629, 4.007, 24.366], [0.46, 9.343, 18.748], [2.769, 6.425, 21.24], [1.184, 10.284, 20.623], [8.13, 7.787, 22.98], [10.11, 10.335, 12.096], [2.862, 4.016, 20.779], [8.128, 5.26, 22.786], [2.249, 4.679, 16.893], [9.904, 7.752, 19.416], [3.073, 2.568, 19.407], [4.631, 7.788, 22.978], [9.877, 1.421, 23.268], [2.851, 9.243, 20.571], [1.312, 1.638, 13.104], [8.481, 5.916, 18.798], [9.943, 9.1, 20.985], [8.128, 0.011, 22.786], [6.322, 2.157, 19.252], [6.378, 5.298, 24.743], [0.867, 6.491, 19.041], [2.903, 9.33, 17.426], [7.84, 3.408, 19.678], [1.127, 0.013, 22.782], [10.494, 2.169, 15.279], [9.882, 8.109, 24.792], [4.577, 10.186, 20.656], [4.632, 9.258, 24.367], [1.127, 2.536, 22.975], [1.214, 5.238, 20.51], [4.623, 7.103, 19.652], [9.905, 1.157, 21.005], [9.817, 6.466, 21.118], [6.38, 6.671, 23.27], [4.629, 2.538, 22.976], [9.878, 6.672, 23.268], [6.379, 0.048, 24.745], [2.88, 0.05, 24.734], [6.536, 6.206, 20.99], [2.877, 2.86, 24.79], [7.977, 0.756, 19.008], [4.456, 5.406, 20.677], [2.801, 1.272, 21.146], [9.879, 2.859, 24.793], [9.945, 2.678, 17.041], [1.694, 5.188, 11.796], [8.412, 6.413, 16.232], [1.458, 3.85, 18.698], [3.578, 3.09, 17.292], [6.898, 9.816, 17.23], [3.105, 7.789, 14.905], [6.21, 1.763, 17.199], [5.289, 8.595, 16.175], [1.476, 10.245, 17.622], [9.491, 3.609, 14.264], [7.641, 5.297, 13.649], [3.984, 2.01, 14.108], [9.83, 6.25, 14.676], [7.484, 0.984, 13.977], [4.52, 1.143, 19.244], [6.229, 5.924, 12.784], [7.975, 8.528, 19.372], [6.313, 7.781, 19.75], [6.613, 4.617, 17.0], [0.695, 0.238, 16.09], [9.894, 2.42, 19.143], [6.408, 7.102, 17.933], [4.984, 6.767, 13.679], [5.039, 3.716, 19.637], [5.299, 3.235, 15.945], [8.738, 9.327, 16.691], [1.514, 1.104, 18.877], [10.11, 8.283, 14.511], [7.68, 0.847, 12.287], [3.377, 9.744, 10.338], [4.58, 9.234, 14.277], [9.848, 9.743, 15.411], [7.067, 2.71, 14.15]]}, "structure_after_r2SCAN": {"cell_angstrom": [10.5, 10.5, 30.0], "elements": "Si Si Si O O O O O Si O O O O O O O O O Si O Si O O O Si O O O O O Si O Si O O Si Si O Si Si Si O O O Si O O O Si O O Si O Si Si O O O O O O O O Si O O O Si Si O Si Si Hf O O Hf Hf O Hf O O O O O O Hf O Hf O Hf Hf O O Hf Hf O O O O Hf O O Hf O O O O Hf Hf Hf O Hf O O O O O Hf O O O O O Hf O Hf Hf O Hf O O O Hf O Hf O O O O O Hf O O O Al O O O Ce O O O Al O O O Ce Al O Al O Al O O Ce O O O Ce O O O O Ce Ce Al O", "tags": "101000110010010110110100101010110101100011110110011011010001100101011000122122212221121222221212122211121121112211112121112121221111222221211121111111111111111111111111111111111", "positions_angstrom": [[6.321, 8.583, 11.081], [5.356, 6.507, 5.823], [5.423, 1.762, 9.204], [4.18, 5.397, 5.662], [1.628, 4.806, 5.59], [1.114, 8.47, 7.757], [4.738, 2.802, 10.244], [2.78, 3.704, 12.023], [8.049, 5.33, 6.035], [6.78, 2.412, 8.488], [0.621, 5.777, 15.512], [6.089, 2.103, 5.971], [2.906, 4.525, 7.886], [6.152, 10.689, 14.661], [0.042, 10.028, 5.958], [8.275, 3.557, 11.625], [6.824, 7.182, 11.619], [6.75, 5.894, 5.23], [2.898, 5.583, 9.111], [7.671, 9.429, 10.699], [1.043, 8.726, 6.165], [5.396, 8.202, 9.719], [2.514, 9.02, 5.606], [9.442, 9.755, 8.291], [0.092, 1.719, 9.491], [4.476, 9.098, 7.509], [2.372, 10.064, 12.241], [7.927, 3.803, 6.543], [2.266, 6.32, 12.847], [8.487, 1.21, 6.74], [9.492, 4.231, 10.797], [1.344, 1.11, 10.383], [0.017, 8.71, 8.915], [10.378, 5.066, 11.883], [3.513, 2.834, 5.949], [3.368, 6.547, 14.028], [7.974, 3.828, 13.219], [0.571, 7.324, 5.504], [4.574, 1.642, 6.322], [4.758, 7.742, 8.343], [4.316, 4.0, 11.222], [9.162, 1.101, 9.982], [5.244, 0.386, 10.02], [5.058, 9.23, 11.941], [0.358, 5.767, 5.943], [10.517, 3.246, 9.978], [1.072, 9.122, 10.092], [5.62, 6.753, 7.406], [9.351, 6.058, 8.469], [1.593, 5.639, 9.998], [8.816, 5.042, 9.579], [4.083, 9.208, 5.928], [4.055, 5.233, 10.205], [2.45, 2.632, 13.406], [9.804, 0.37, 7.162], [9.656, 7.411, 9.271], [4.896, 7.964, 5.204], [0.142, 5.61, 7.564], [4.504, 1.344, 7.927], [5.364, 4.477, 12.292], [3.486, 5.232, 14.988], [0.369, 1.413, 7.867], [4.37, 0.25, 5.504], [7.359, 6.239, 16.957], [9.456, 5.36, 5.208], [3.334, 6.331, 17.475], [3.315, 7.041, 8.509], [1.019, 0.399, 11.858], [8.588, 0.185, 11.216], [8.207, 6.273, 7.355], [3.06, 4.377, 6.263], [7.349, 2.369, 6.952], [4.209, 8.125, 17.333], [9.848, 5.69, 24.187], [6.351, 8.497, 24.242], [8.123, 10.427, 20.218], [1.101, 9.648, 23.811], [9.85, 0.44, 24.188], [8.099, 4.398, 23.816], [5.497, 9.659, 18.261], [1.1, 8.179, 22.421], [1.098, 5.654, 22.229], [2.848, 5.691, 24.182], [10.034, 4.33, 20.292], [1.647, 3.313, 14.63], [2.85, 1.815, 22.712], [8.885, 0.759, 14.721], [8.102, 9.648, 23.815], [6.347, 3.248, 24.243], [6.349, 1.812, 22.718], [1.099, 4.399, 23.81], [8.097, 2.927, 22.429], [6.418, 1.505, 20.566], [2.85, 7.065, 22.712], [8.321, 5.466, 20.124], [4.608, 0.404, 22.23], [6.314, 9.385, 20.643], [2.851, 8.501, 24.238], [4.605, 5.655, 22.231], [4.6, 4.398, 23.813], [0.923, 9.422, 18.188], [2.696, 6.814, 20.652], [1.244, 10.581, 20.081], [8.1, 8.178, 22.426], [10.016, 10.336, 11.991], [2.841, 4.405, 20.295], [8.099, 5.651, 22.232], [2.087, 5.082, 16.674], [9.932, 8.117, 18.613], [3.06, 2.894, 18.982], [4.602, 8.179, 22.424], [9.847, 1.812, 22.715], [2.919, 9.595, 20.091], [1.149, 1.69, 12.894], [8.461, 6.204, 18.205], [9.976, 9.469, 20.226], [8.099, 0.402, 22.233], [6.309, 2.513, 18.77], [6.349, 5.689, 24.19], [0.751, 6.618, 18.319], [3.219, 9.835, 16.608], [7.832, 3.752, 19.191], [1.098, 0.404, 22.228], [10.407, 2.284, 14.991], [9.853, 8.5, 24.238], [4.641, 10.521, 20.164], [4.603, 9.648, 23.813], [1.097, 2.927, 22.421], [1.151, 5.596, 20.004], [4.591, 7.636, 19.286], [9.864, 1.467, 20.501], [9.814, 6.87, 20.48], [6.351, 7.062, 22.716], [4.6, 2.929, 22.423], [9.849, 7.063, 22.714], [6.35, 0.438, 24.191], [2.851, 0.441, 24.181], [6.506, 6.552, 20.443], [2.848, 3.251, 24.236], [7.943, 1.01, 18.471], [4.392, 5.792, 20.118], [2.732, 1.637, 20.623], [9.85, 3.25, 24.24], [9.874, 2.935, 16.671], [1.597, 5.266, 11.691], [8.191, 6.784, 15.685], [1.339, 4.079, 18.35], [3.411, 3.414, 16.919], [7.053, 10.0, 16.836], [2.965, 7.903, 14.843], [6.148, 2.088, 16.754], [5.37, 8.674, 15.755], [1.716, 10.551, 17.11], [9.38, 3.64, 13.984], [7.559, 5.373, 13.436], [3.785, 1.894, 13.831], [9.717, 6.466, 14.241], [7.356, 1.131, 13.879], [4.511, 1.475, 18.771], [6.11, 6.037, 12.689], [7.945, 8.786, 18.92], [6.33, 8.082, 19.345], [6.539, 4.896, 16.534], [0.762, 0.4, 15.646], [9.88, 2.77, 18.765], [6.295, 7.318, 17.569], [4.836, 6.894, 13.46], [5.018, 4.057, 19.138], [5.143, 3.514, 15.604], [9.101, 9.249, 16.702], [1.545, 1.364, 18.35], [10.069, 8.498, 14.153], [7.63, 0.941, 12.208], [3.43, 9.729, 10.42], [4.203, 9.694, 14.389], [9.887, 9.826, 15.234], [6.915, 2.836, 13.944]]}, "run_times": ["melt and quench of 2 cells with the learned potential PET-MAD, 64 runs (177 atoms): 2,208 to 4,843 s each on 4 vCPUs (AMD EPYC, Intel Xeon).", "r²SCAN relaxation, 127 runs (177 atoms): 506 to 12,526 s each on 16 vCPUs (AMD EPYC, Intel Xeon).", "HSE06 single point, 4 runs (177 atoms): 598 to 713 s each on 16 vCPUs (AMD EPYC).", "r²SCAN relaxation, with no result as it passed its time limit: 21,604 s on 16 vCPUs (AMD EPYC)."]}